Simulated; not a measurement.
{"formula": "La2CrN4", "space_group": "Pnma", "property": "band gap under pressure", "method": {"name": "r²SCAN, from cells of slightly less and more volume with the shape and atoms relaxed, at 0 K", "program": "dft", "known_error": "In our tests of r²SCAN on nine mostly stiff crystals without moments, the gap's dE/d ln V was on average 1.0 eV from the measured one and its dE/dP 7 meV per GPa, though a soft crystal's error per GPa can be many times that."}, "notes": ["The remaining notes are on the crystal's structure and ground state.", "The gap in r²SCAN is typically 20 to 30% too narrow, by our tests."], "caution": "Some of these results are doubtful; see the notes after them.", "values": {"gap_slope_with_pressure_meV_per_GPa": -0.4, "gap_slope_with_log_volume_eV": 0.05, "least_direct_gap_slope_with_log_volume_eV": 0.45, "hydrostatic_bulk_modulus_GPa": 116}, "structure": {"cell": {"a": 7.3, "b": 5.552, "c": 10.063}, "sites": [["La", "4c", 0.0169, 0.25, 0.1901], ["La", "4c", 0.3452, 0.25, 0.9242], ["Cr", "4c", 0.2745, 0.25, 0.5742], ["N", "4c", 0.0087, 0.25, 0.912], ["N", "4c", 0.2093, 0.25, 0.4086], ["N", "8d", 0.1786, 0.5026, 0.6417]], "relaxed_in": "r²SCAN", "starting_structure": "a calculated one from the Alexandria database"}, "ground_state": {"method": "r²SCAN", "program": "dft", "energy_above_hull_meV_per_atom": 0, "band_gap_eV": 1.74, "magnetic_order": "none"}, "notes_on_the_results": {"notes": ["With 2% less and more volume (steps of 0.02 in ln V), and the shape and atoms relaxed, the pressure changes by +2.45 and −2.19 GPa, which is a bulk modulus of 116 GPa. Each 1% of volume changes a by 0.16%, b by 0.37% and c by 0.47%.", "The r²SCAN gap changes by +1 meV when squeezed and by +2 meV when stretched, so dE/d ln V is 0.05 eV and dE/dP is −0.4 meV per GPa. The two sides differ, so that slope is rough.", "The least direct gap changes by −6 meV when squeezed and by +12 meV when stretched, so its dE/d ln V is 0.45 eV and its dE/dP is −3.8 meV per GPa. The two sides differ, so that slope is rough.", "Its elastic constants didn't settle whether the structure is mechanically stable, and these results are for it with its symmetry kept.", "A slope of under 1 eV in the volume is within the method's error, so even its sign is unsure."]}, "run_times": {"this_property": ["r²SCAN relaxation in a fixed cell, 6 runs (28 atoms, 96 k-points): from 15 s (4 steps) to 52 s (5 steps) on 16 vCPUs, summing to 3.9 min.", "r²SCAN single point with band energies, 3 runs (28 atoms, 24 k-points, bands at 30 k-points): 7 to 19 s each on 16 vCPUs, summing to 37 s.", "Together these used 72 vCPU-minutes."]}}